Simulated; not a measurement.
{"formula": "IrBrCl6", "space_group": "C2/c", "property": "electric field gradients and quadrupole couplings", "method": {"name": "r²SCAN+rVV10", "program": "dft", "known_error": "These runs use the DFT code's usual PAW data, as the ground state did."}, "notes": ["The gradients are for atoms at rest. Vzz is the tensor's principal value of largest size. A coupling is the size of eQVzz/h, for the isotope's tabulated quadrupole moment Q (Stone, IAEA, INDC(NDS)-0833, 2021). A site's number counts its element's sites in the structure's order.", "Spin–orbit coupling is left out, which can move the gradients at and beside Ir. In our tests it moved some heavy elements' by next to nothing, and Bi's in Bi₂Se₃ by over half.", "The gradients are those of the magnetic state, whose order, uneven filling of the orbitals or slight distortion can give a site a gradient or an asymmetry that the structure's symmetry forbids. Where it makes a site's atoms differ, the largest is given. An NQR line leaves out the hyperfine field of that order, which would split it.", "The gradient at Ir depends on how its open d shell is filled, which spin–orbit coupling, left out here, can change. In our tests on four salts of Fe with nearly degenerate d orbitals, the splittings were mostly 1.6 to 3 times too large.", "The remaining notes are on the crystal's structure and ground state.", "Without a U, the gap in r²SCAN+rVV10 of a compound with moments on an open d shell can be several times too narrow.", "The magnetic orders were compared without spin–orbit coupling, which is strong on Ir, and can change which is lowest.", "r²SCAN+rVV10 can choose the wrong magnetic order, or give one to a crystal that really has none."], "caution": "Some of these results are doubtful; see the notes after them.", "structure": {"cell": {"a": 10.433, "b": 6.563, "c": 12.707, "beta": 110.27}, "sites": [["Ir", "4c", 0.25, 0.25, 0], ["Br", "4e", 0, 0.4576, 0.25], ["Cl", "8f", 0.0292, 0.2503, -0.0065], ["Cl", "8f", 0.187, 0.0678, 0.8355], ["Cl", "8f", 0.2145, 0.5549, 0.9007]], "relaxed_in": "r²SCAN+rVV10", "starting_structure": "a calculated one from the Alexandria database"}, "values": {"sites": {"Ir": {"Vzz_1e21_V_per_m2": -15.4, "asymmetry": 0.87, "Vzz_axis": "at 54° to its shortest bond (to Cl)", "isotope": "191Ir", "quadrupole_coupling_size_MHz": 304, "highest_NQR_line_MHz": 170}, "Br": {"Vzz_1e21_V_per_m2": 124, "asymmetry": 0.06, "isotope": "79Br", "quadrupole_coupling_size_MHz": 922, "highest_NQR_line_MHz": 462}, "Cl1": {"Vzz_1e21_V_per_m2": 19.7, "asymmetry": 0.27, "isotope": "35Cl", "quadrupole_coupling_size_MHz": 39.0, "highest_NQR_line_MHz": 19.7}, "Cl2": {"Vzz_1e21_V_per_m2": 22.1, "asymmetry": 0.18, "isotope": "35Cl", "quadrupole_coupling_size_MHz": 43.7, "highest_NQR_line_MHz": 22.0}, "Cl3": {"Vzz_1e21_V_per_m2": -23.3, "asymmetry": 0.72, "isotope": "35Cl", "quadrupole_coupling_size_MHz": 46.0, "highest_NQR_line_MHz": 24.9}}}, "ground_state": {"method": "r²SCAN+rVV10", "program": "dft", "energy_above_hull_meV_per_atom": 26, "magnetic_order": "antiferromagnetic"}, "notes_on_the_results": {"notes": ["By Löwdin's projections in the DFT code, Ir's d orbitals hold 7.28 electrons, and dxy + dx²−y² − (dxz + dyz)/2 − dz² is −0.10, with z along the axis of Vzz. These counts move charge from anions to cations, so they compare only between sites with like neighbours, and to about 0.03 electron. A positive imbalance makes Vzz more positive, but uneven p orbitals, which aren't counted, often outweigh it.", "The gradient at Ir is less sure than the known error says.", "Where the asymmetry is near 1, Vzz's sign and axis say little.", "The remaining notes are on the crystal's structure and ground state.", "The crystal's relaxation moved far from the starting structure.", "We don't give the band gap with spin–orbit coupling, which is in doubt."]}, "run_times": {"this_property": ["r²SCAN+rVV10 single point with electric field gradients (32 atoms, 120 k-points, spin-polarised): 96 s on 16 vCPUs (Intel Xeon).", "r²SCAN+rVV10 single point (32 atoms, 120 k-points, spin-polarised): 8.7 min on 16 vCPUs (Intel Xeon).", "Together these used 2.7 vCPU-hours."]}}